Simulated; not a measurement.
{"formula": "Mg2Cd2TeSe3", "space_group": "C2", "property": "point defect", "of": {"defect": "F on Te's site"}, "method": {"name": "HSE06 supercell at one k-point, with the atoms held where r²SCAN+rVV10 left them after a search in PBEsol, and corrected for its size", "program": "VASP 6.6.1, with our DFT code for the band gap and the permittivities, and pydefect 0.10.1 for the correction", "known_error": "Twenty donors' levels were 0.13 eV from measured ones on average, but the eight deeper than 0.1 eV were 0.3 off and the worst 1.2."}, "notes": ["Charges from +1 to −1 were calculated, in a supercell of 48 atoms whose images lie 11.5 Å apart. There, at one mean-value k-point, away from Γ, VASP relaxed twelve defect structures with PBEsol, and then, with r²SCAN+rVV10, the best at each charge that the defect held. A relaxation stops, often at its first step in the second functional, once it is predicted to gain under 4 meV more in the first or 8 meV in the second, and that gain is counted. One that runs out of steps may have up to 50 meV left. The size correction (after Kumagai and Oba) uses a static permittivity of 8.2 to 8.3 by axis.", "Only the nearest neighbours are listed, so longer bonds may be left out.", "The remaining notes are on the crystal's structure and ground state.", "The gap in r²SCAN+rVV10 is typically 20 to 30% too narrow, by our tests.", "With spin–orbit coupling a gap in r²SCAN+rVV10 is usually too narrow, so it needn't be nearer the real one than the gap without."], "caution": "Some of these results are doubtful; see the notes after them.", "values": {"host_band_gap_eV": 2.38, "stable_charges": null, "transition_levels": [{"charges": "+1/-1", "above_valence_band_eV": null, "below_conduction_band_eV": null}]}, "structure": {"cell": {"a": 13.672, "b": 6.128, "c": 6.129, "beta": 116.44}, "sites": [["Mg", "4c", 0.132, 0, 0.3975], ["Cd", "4c", 0.128, 0.4753, 0.8691], ["Te", "2a", 0, 0.7496, 0], ["Se", "2b", 0, 0.2245, 0.5], ["Se", "4c", 0.25, 0.2359, 0.2595]], "relaxed_in": "r²SCAN+rVV10", "starting_structure": "a calculated one from the Open Quantum Materials Database"}, "ground_state": {"method": "r²SCAN+rVV10", "program": "our DFT code", "energy_above_hull_meV_per_atom": 49, "magnetic_order": "none"}, "notes_on_the_results": {"notes": ["VASP then ran HSE06 on two of the defect's structures and on the perfect cell, with the atoms held. Those are the states that were stable in r²SCAN or might become so, and the hybrid hasn't tested any other charge. The valence-band top is the perfect cell's highest level, moved by r²SCAN's step from its k-point to the true top, and the gap of 2.4 eV is HSE06's by our DFT code. These values leave out spin–orbit coupling, which narrows the ground state's gap by 0.15 eV.", "As the Fermi level rises through the gap, the defect's charge seems to go from +1 to −1. (+1/−1) isn't settled: at a charge of 0, the search for a trapped electron found only one that has at most a quarter of its orbital on any one atom, and whose depth this method can't give. Such a carrier can still be a small polaron that one atom shares with its neighbours. By r²SCAN or r²SCAN+rVV10, with the self-interaction taken out, most that we examined had over two thirds of their orbital on seven atoms. Whatever that state's energy, the charges +1 and −1 cross 1.96 eV above the valence-band top and 0.42 eV below the conduction-band bottom, so the donor level is at least that deep. The charge of −1 may not be stable at all, since the state at a charge of 0 may lie lower.", "Counting from the valence-band top, the study from r²SCAN+rVV10's energies, in the same gap, has (+1/−1) unsettled at 1.77 eV.", "At a charge of +1, it has 2 Mg at 1.92 Å, where Te had 2 Mg at 2.76 Å and 2 Cd at 2.79 Å (of which 2 Cd are now 3.94 Å away), and lies 0.9 Å off the site. At a charge of −1, it has 2 Mg at 1.90 Å, where Te had 2 Mg at 2.76 Å and 2 Cd at 2.79 Å (of which 2 Cd are now 3.29 Å away), and lies 1.4 Å off the site, and 2 Cd atoms have moved 0.8 Å towards the defect's site."]}, "run_times": {"this_property": ["Our DFT code, r²SCAN single point, 2 runs (8 atoms): 8 s (36 k-points) and 30 s (200 k-points) on 4 vCPUs.", "Our DFT code, r²SCAN single point with band energies (8 atoms, 36 k-points, bands at 106 k-points): 9 s on 16 vCPUs (AMD EPYC).", "Our DFT code, r²SCAN single point with band energies, 2 runs (8 atoms): 8 s (75 k-points, bands at 4 k-points) and 13 s (36 k-points, bands at 5 k-points) on 4 vCPUs.", "Our DFT code, HSE06 single point (8 atoms, 48 k-points): 44 s on 16 vCPUs (AMD EPYC).", "Our DFT code, r²SCAN DFPT Γ-point phonons, permittivity and Born charges with their ground state (8 atoms, 72 k-points, 7×7×7 k-mesh for the density and further k-points of its own for the field's response): 2.6 min on 16 vCPUs (AMD EPYC).", "pydefect, finite-size charge corrections, 16 runs: 3 s each on 4 vCPUs (AMD EPYC), summing to 48 s.", "Its runs, timed or not, include those on the perfect crystal, and the semilocal search for the defect's structures."]}}